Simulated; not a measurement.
{"formula": "Sr7Ca", "space_group": "Fm-3m", "property": "electric field gradients and quadrupole couplings", "method": {"name": "r²SCAN", "program": "dft", "known_error": "In our tests on 74 crystals, none a known magnet or with a U, 83 quadrupole couplings lay typically 10% from the measured ones, but small ones can be far off, and in four salts with nearly degenerate d orbitals Fe's Mössbauer splittings were mostly 1.6 to 3 times too large."}, "notes": ["The gradients are for atoms at rest. Vzz is the tensor's principal value of largest size. A coupling is the size of eQVzz/h, for the isotope's tabulated quadrupole moment Q (Stone, IAEA, INDC(NDS)-0833, 2021). A site's number counts its element's sites in the structure's order.", "The gradients are those of the magnetic state, whose order, uneven filling of the orbitals or slight distortion can give a site a gradient or an asymmetry that the structure's symmetry forbids. Where it makes a site's atoms differ, the largest is given. An NQR line leaves out the hyperfine field of that order, which would split it."], "caution": "Some of these results are doubtful; see the notes after them.", "structure": {"cell": {"a": 12.096}, "sites": [["Sr", "4a", 0, 0, 0], ["Sr", "24d", 0, 0.25, 0.25], ["Ca", "4b", 0.5, 0.5, 0.5]], "relaxed_in": "r²SCAN", "starting_structure": "a calculated one from the Alexandria database"}, "values": {"sites": {"Sr1": {"Vzz_1e21_V_per_m2": 0.0}, "Sr2": {"Vzz_1e21_V_per_m2": -0.36, "asymmetry": 0.16, "Vzz_axis": "along ⟨110⟩", "isotope": "87Sr", "quadrupole_coupling_size_MHz": 2.67, "highest_NQR_line_MHz": 0.443}, "Ca": {"Vzz_1e21_V_per_m2": 0.0}}}, "ground_state": {"method": "r²SCAN", "program": "dft", "energy_above_hull_meV_per_atom": 14, "magnetic_order": "ferromagnetic"}, "notes_on_the_results": {"notes": ["At Sr2, a coarser mesh of k-points changes the gradient by 8%.", "The remaining notes are on the crystal's structure and ground state.", "DFT often gives a metal weak moments that the real one lacks, so this one's may not be real."]}, "run_times": {"this_property": ["r²SCAN single point with electric field gradients, 2 runs (8 atoms, spin-polarised): 33 s (432 k-points) and 57 s (1,024 k-points) on 16 vCPUs (AMD EPYC)."]}}